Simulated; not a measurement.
{"material": "VRh on H-terminated diamond(110)", "family": "contacts to diamond", "design": {"semiconductor": "diamond", "face": "(110)", "contact": "VRh", "termination": "H"}, "name": "VRh on H-terminated diamond(110)", "semiconductor": "diamond", "semiconductor_face": "(110)", "contact": "VRh", "contact_structure": "relaxed from COD 1523175", "contact_space_group": "P4/mmm", "spin": "none, so any magnetic order is left out", "terminating_element": "H", "segregated_element": null, "method": "Periodic cells of alternating semiconductor and contact, each with two interfaces and its own orientation of the contact, which takes the strain. The learned potential PET-MAD chose each cell's endings and arrangement. Our DFT code then relaxed all but the semiconductor's middle in r²SCAN (PAW, 480 eV). A barrier joins r²SCAN's Fermi level to the bulk's HSE06 band edges through the electrostatic potential in that middle, with spin–orbit coupling in the valence edge. It and the interface energy are means of the cell's two interfaces. The interface energy is against the bulk semiconductor and the strained contact, whose strain energy is the learned potential's, at the chemical potentials given, which are in the middle of any range that is left free, and against the pure element for any added atoms. That with no reservoir has each cell at the potentials that favour it least, of those that the two crystals allow. A relaxation has settled once its forces are under 0.12 eV/Å and the next step promises under 0.03 eV, or once they are under 0.35 eV/Å and two steps have gained under 0.03 eV.", "check_against_measurements": {"summary": "This method failed its comparison with measurements on such contacts. Against published hole barriers of 38 contacts on bare or terminated diamond, it was 0.62 eV off (root mean square), and 0.31 eV too high on average. The difference between two contacts or terminations was 0.66 eV off, which ties with the 0.67 eV of predicting none. Compounds and interface energies are unchecked. That comparison came before terminated faces were made to keep their order, and a rerun of most of those cases was no better. The calculated gap is 5.30 eV, against a measured 5.47 (as quoted by Baumann and Nemanich, Journal of Applied Physics 83, 2072, 1998). So these values are this method's, and aren't known to be a real contact's.", "properties": {}}, "notes": ["with one cell, the barrier is that of the arrangement found, and another search could give a different one", "every interface is clean and at 0 K; the search lets the outer 3 to 4 Å of each crystal mix, which for a reactive metal can take up most or all of the contact, as that may be only 11 Å thick", "the search is short and can miss the lowest arrangement, and the barriers have no image lowering or band bending", "the k-mesh is shifted to leave out the zone's centre, so states at a band's very edge aren't sampled; a negative barrier means that the Fermi level lies in the band, and its size is rough", "VASP supplied the band edges' small steps from the k-mesh to the true extrema, and the spin–orbit shift", "each face has one terminating atom for each of its outer atoms, and the search favoured arrangements that keep that layer on it under the contact"], "caution": "Some of these results are doubtful; see the notes after them.", "electron_barrier_eV": 4.77, "hole_barrier_eV": 0.53, "hse06_band_gap_eV": 5.3, "interface_energy_J_per_m2": 1.04, "interface_energy_with_no_reservoir_J_per_m2": 1.46, "values_are": "means over the cells", "cells_without_a_result": 0, "barrier_standard_error_eV": 0.14, "barrier_standard_error_is": "from the 0.14 eV by which such a contact's cells usually scatter", "chemical_potentials_against_the_elements_eV": {"C": 0.0, "V": -0.4, "Rh": -0.4}, "cells": [{"contact_face": "(001)", "contact_strains_percent": [3.6, -2.4], "area_angstrom2": 44.8, "formula": "C160H20Rh30V24", "electron_barrier_eV": 4.77, "hole_barrier_eV": 0.53, "interface_energy_J_per_m2": 1.04, "k_mesh": [4, 4, 1], "largest_force_eV_per_angstrom": 0.236, "relaxation_settled": true, "thickest_mixed_layer_angstrom": 0.0, "contact_atoms": 54, "contact_atoms_over_3.6_angstrom_from_the_semiconductors": 42, "structure_from_the_learned_potential": {"lattice_angstrom": [[-5.035, 3.561, 0.0], [-2.518, -7.121, 0.0], [-1.267, -2.962, 39.392]], "species": ["V", "V", "V", "V", "V", "V", "Rh", "Rh", "Rh", "Rh", "Rh", "Rh", "H", "H", "H", "H", "H", "H", "H", "H", "H", "H", "C", "C", "C", "C", "C", "C", "C", "C", "C", "C", "C", "C", "C", "C", "C", "C", "C", "C", "C", "C", "C", "C", "C", "C", "C", "C", "C", "C", "C", "C", "C", "C", "C", "C", "C", "C", "C", "C", "C", "C", "C", "C", "C", "C", "C", "C", "C", "C", "C", "C", "C", "C", "C", "C", "C", "C", "C", "C", "C", "C", "C", "C", "C", "C", "C", "C", "C", "C", "C", "C", "C", "C", "C", "C", "C", "C", "C", "C", "C", "C", "C", "C", "C", "C", "C", "C", "C", "C", "C", "C", "C", "C", "C", "C", "C", "C", "C", "C", "C", "C", "C", "C", "C", "C", "C", "C", "C", "C", "C", "C", "C", "C", "C", "C", "C", "C", "C", "C", "C", "C", "C", "C", "C", "C", "C", "C", "C", "C", "C", "C", "C", "C", "C", "C", "C", "C", "C", "C", "C", "C", "C", "C", "C", "C", "C", "C", "C", "C", "C", "C", "C", "C", "C", "C", "C", "C", "C", "C", "C", "C", "H", "H", "H", "H", "H", "H", "H", "H", "H", "H", "Rh", "Rh", "Rh", "Rh", "Rh", "Rh", "V", "V", "V", "V", "V", "V", "Rh", "Rh", "Rh", "Rh", "Rh", "Rh", "V", "V", "V", "V", "V", "V", "Rh", "Rh", "Rh", "Rh", "Rh", "Rh", "V", "V", "V", "V", "V", "V", "Rh", "Rh", "Rh", "Rh", "Rh", "Rh"], "cartesian_positions_angstrom": [[-1.256, -3.121, -14.296], [-2.498, -6.673, -14.296], [-5.043, -1.937, -14.295], [-3.773, 1.634, -14.279], [-3.748, -4.3, -14.295], [-2.496, -0.742, -14.278], [-3.143, -2.523, -12.649], [-4.401, -0.153, -12.653], [-1.872, -4.899, -12.648], [-0.614, -1.34, -12.65], [-1.863, 1.037, -12.651], [-5.638, -3.714, -12.646], [-2.528, -3.879, -10.336], [-5.028, -3.883, -10.344], [-5.016, -0.317, -10.339], [-6.288, -2.351, -10.34], [-3.774, -2.343, -10.343], [-1.251, -2.35, -10.339], [-2.513, -0.32, -10.328], [-3.776, -5.912, -10.341], [-5.03, 3.248, -10.335], [-3.781, 1.22, -10.346], [-1.257, -1.759, -9.41], [-5.037, -4.473, -9.408], [-2.519, -4.474, -9.408], [-5.033, 2.652, -9.409], [-6.293, -1.762, -9.408], [-2.517, -0.91, -9.402], [-3.777, 1.799, -9.414], [-5.034, -0.911, -9.407], [-3.775, -1.756, -9.405], [-3.779, -5.321, -9.406], [-1.258, -2.671, -8.18], [-2.52, -7.114, -8.18], [-3.777, 0.891, -8.182], [-5.031, -3.558, -8.182], [-6.292, -2.677, -8.18], [-2.517, -3.556, -8.181], [-5.033, 0.007, -8.18], [-2.52, 0.008, -8.178], [-3.774, -2.673, -8.18], [-1.261, 0.887, -8.177], [-2.517, -4.453, -6.921], [-5.034, 2.668, -6.923], [-5.034, -4.454, -6.922], [-5.035, -0.891, -6.923], [-2.516, -0.892, -6.922], [-3.775, 1.776, -6.918], [-6.293, -1.781, -6.921], [-3.777, -1.779, -6.922], [-1.257, -1.783, -6.915], [-3.776, -5.342, -6.92], [-3.774, -2.671, -5.665], [-5.035, -3.563, -5.663], [-6.294, -2.671, -5.664], [-5.035, -0.002, -5.662], [-2.517, -3.564, -5.66], [-3.774, 0.886, -5.659], [-2.517, -0.004, -5.662], [0.0, -0.001, -5.662], [-1.26, -2.675, -5.66], [-1.26, 0.888, -5.662], [-5.034, -0.892, -4.402], [-5.036, -4.453, -4.402], [-2.517, -0.894, -4.404], [-5.035, 2.669, -4.403], [-3.777, -1.784, -4.405], [-2.518, -4.457, -4.404], [-3.778, 1.778, -4.404], [-3.778, -5.344, -4.403], [-1.257, -1.783, -4.404], [-6.292, -1.784, -4.405], [-2.518, 0.0, -3.147], [-3.777, -2.67, -3.147], [-5.036, -3.561, -3.147], [-3.777, 0.89, -3.147], [0.0, 0.0, -3.147], [-1.259, -2.67, -3.147], [-2.518, -3.561, -3.147], [-1.259, 0.89, -3.147], [-5.036, 0.0, -3.147], [-6.294, -2.67, -3.147], [-3.777, -5.341, -1.888], [-2.518, -0.89, -1.888], [-3.777, -1.78, -1.888], [-5.036, -4.451, -1.888], [-6.294, -1.78, -1.888], [-5.036, 2.67, -1.888], [-1.259, -1.78, -1.888], [-2.518, -4.451, -1.888], [-3.777, 1.78, -1.888], [-5.036, -0.89, -1.888], [-2.518, -3.561, -0.629], [-1.259, 0.89, -0.629], [-2.518, 0.0, -0.629], [-3.777, -2.67, -0.629], [-5.036, 0.0, -0.629], [-6.294, -2.67, -0.629], [0.0, 0.0, -0.629], [-1.259, -2.67, -0.629], [-5.036, -3.561, -0.629], [-3.777, 0.89, -0.629], [-1.259, -1.78, 0.629], [-2.518, -4.451, 0.629], [-3.777, -5.341, 0.629], [-2.518, -0.89, 0.629], [-3.777, 1.78, 0.629], [-5.036, -0.89, 0.629], [-6.294, -1.78, 0.629], [-5.036, 2.67, 0.629], [-3.777, -1.78, 0.629], [-5.036, -4.451, 0.629], [0.0, 0.0, 1.888], [-1.259, -2.67, 1.888], [-2.518, -3.561, 1.888], [-1.259, 0.89, 1.888], [-5.036, -3.561, 1.888], [-3.777, 0.89, 1.888], [-5.036, 0.0, 1.888], [-6.294, -2.67, 1.888], [-2.518, 0.0, 1.888], [-3.777, -2.67, 1.888], [-6.294, -1.78, 3.147], [-5.036, 2.67, 3.147], [-1.259, -1.78, 3.147], [-2.518, -4.451, 3.147], [-3.777, -1.78, 3.147], [-5.036, -4.451, 3.147], [-3.777, 1.78, 3.147], [-5.036, -0.89, 3.147], [-3.777, -5.341, 3.147], [-2.518, -0.89, 3.147], [-2.518, -0.003, 4.403], [-2.52, -7.12, 4.403], [-5.034, 0.002, 4.402], [-3.774, 0.892, 4.407], [-2.521, -3.559, 4.406], [-5.036, -3.56, 4.403], [-1.26, -2.67, 4.401], [-1.262, 0.891, 4.406], [-6.295, -2.67, 4.403], [-3.779, -2.667, 4.407], [-5.037, 2.675, 5.662], [-3.78, 1.783, 5.664], [-1.257, -1.781, 5.661], [-2.516, -0.889, 5.664], [-3.778, -1.775, 5.663], [-3.775, -5.338, 5.664], [-2.518, -4.449, 5.663], [-5.04, -0.888, 5.661], [-6.298, -1.782, 5.662], [-5.037, -4.453, 5.661], [0.0, 0.003, 6.921], [-3.778, 0.895, 6.924], [-6.293, -2.67, 6.922], [-3.782, -2.667, 6.92], [-3.777, -6.23, 6.92], [-5.033, 0.002, 6.92], [-2.519, 0.002, 6.924], [-1.259, -2.673, 6.92], [-5.036, -3.56, 6.919], [-2.523, -3.557, 6.92], [-5.035, -0.893, 8.177], [-2.52, -0.893, 8.183], [-6.296, -1.774, 8.181], [-3.777, 1.789, 8.181], [-1.26, -1.777, 8.177], [-5.034, -4.454, 8.18], [-5.038, 2.669, 8.18], [-3.777, -1.775, 8.18], [-3.779, -5.335, 8.18], [-2.52, -4.454, 8.181], [-5.032, 0.022, 9.407], [-2.518, 0.023, 9.409], [-1.26, 0.871, 9.407], [-2.521, -7.1, 9.407], [-5.035, -3.542, 9.412], [-6.296, -2.69, 9.407], [-2.518, -3.538, 9.407], [-3.776, 0.873, 9.408], [-1.26, -2.691, 9.405], [-3.774, -2.69, 9.405], [-5.029, -0.568, 10.336], [-2.51, -0.563, 10.338], [-6.294, -2.094, 10.335], [-5.035, -4.147, 10.335], [-3.778, 1.456, 10.339], [-1.262, -2.106, 10.334], [-5.044, 2.986, 10.34], [-2.521, -4.125, 10.344], [-3.776, -5.653, 10.338], [-3.775, -2.091, 10.335], [-4.401, 0.444, 12.653], [-3.149, -1.928, 12.652], [-1.892, -4.299, 12.651], [-5.656, -3.114, 12.656], [-4.388, -5.49, 12.658], [-0.614, -0.741, 12.662], [-1.252, -2.526, 14.28], [-2.496, -6.069, 14.284], [-5.036, -1.333, 14.299], [-3.787, -3.7, 14.291], [-2.531, -0.154, 14.276], [-3.767, 2.226, 14.288], [-4.402, -5.49, 16.121], [-0.623, -0.742, 16.107], [-4.398, 0.446, 16.132], [-3.139, -1.928, 16.137], [-1.882, -4.301, 16.144], [-5.66, -3.115, 16.151], [-2.492, -0.14, 17.898], [-1.241, -2.494, 17.896], [-5.026, -1.32, 17.892], [-3.772, -3.723, 17.89], [-2.542, -6.104, 17.895], [-3.788, 2.216, 17.899], [-4.399, -5.489, 19.709], [-0.623, -0.742, 19.735], [-4.4, 0.445, 19.706], [-3.141, -1.929, 19.681], [-1.882, -4.302, 19.673], [-5.659, -3.115, 19.672], [-2.534, -0.154, 21.495], [-1.273, -2.546, 21.491], [-5.035, -1.351, 21.488], [-3.776, -3.693, 21.489], [-2.491, -6.058, 21.491], [-3.751, 2.238, 21.495], [-4.398, -5.488, 23.257], [-0.624, -0.741, 23.231], [-4.402, 0.445, 23.256], [-3.143, -1.928, 23.273], [-1.883, -4.301, 23.269], [-5.657, -3.114, 23.279]]}, "structure_relaxed_in_r2scan": {"lattice_angstrom": [[-5.035, 3.561, 0.0], [-2.518, -7.121, 0.0], [-1.277, -2.96, 39.486]], "species": ["V", "V", "V", "V", "V", "V", "Rh", "Rh", "Rh", "Rh", "Rh", "Rh", "H", "H", "H", "H", "H", "H", "H", "H", "H", "H", "C", "C", "C", "C", "C", "C", "C", "C", "C", "C", "C", "C", "C", "C", "C", "C", "C", "C", "C", "C", "C", "C", "C", "C", "C", "C", "C", "C", "C", "C", "C", "C", "C", "C", "C", "C", "C", "C", "C", "C", "C", "C", "C", "C", "C", "C", "C", "C", "C", "C", "C", "C", "C", "C", "C", "C", "C", "C", "C", "C", "C", "C", "C", "C", "C", "C", "C", "C", "C", "C", "C", "C", "C", "C", "C", "C", "C", "C", "C", "C", "C", "C", "C", "C", "C", "C", "C", "C", "C", "C", "C", "C", "C", "C", "C", "C", "C", "C", "C", "C", "C", "C", "C", "C", "C", "C", "C", "C", "C", "C", "C", "C", "C", "C", "C", "C", "C", "C", "C", "C", "C", "C", "C", "C", "C", "C", "C", "C", "C", "C", "C", "C", "C", "C", "C", "C", "C", "C", "C", "C", "C", "C", "C", "C", "C", "C", "C", "C", "C", "C", "C", "C", "C", "C", "C", "C", "C", "C", "C", "C", "H", "H", "H", "H", "H", "H", "H", "H", "H", "H", "Rh", "Rh", "Rh", "Rh", "Rh", "Rh", "V", "V", "V", "V", "V", "V", "Rh", "Rh", "Rh", "Rh", "Rh", "Rh", "V", "V", "V", "V", "V", "V", "Rh", "Rh", "Rh", "Rh", "Rh", "Rh", "V", "V", "V", "V", "V", "V", "Rh", "Rh", "Rh", "Rh", "Rh", "Rh"], "cartesian_positions_angstrom": [[-1.24, -3.118, -14.339], [-2.501, -6.686, -14.34], [-5.014, -1.929, -14.338], [-3.758, 1.627, -14.334], [-3.755, -4.316, -14.339], [-2.499, -0.75, -14.335], [-3.129, -2.533, -12.714], [-4.39, -0.152, -12.711], [-1.87, -4.903, -12.716], [-0.61, -1.34, -12.711], [-1.867, 1.031, -12.711], [-5.645, -3.712, -12.716], [-2.505, -3.882, -10.328], [-5.025, -3.893, -10.331], [-5.023, -0.32, -10.338], [-6.277, -2.351, -10.334], [-3.77, -2.348, -10.336], [-1.264, -2.349, -10.331], [-2.517, -0.32, -10.335], [-3.768, -5.908, -10.337], [-5.025, 3.236, -10.328], [-3.769, 1.216, -10.333], [-1.26, -1.76, -9.404], [-5.028, -4.478, -9.399], [-2.504, -4.471, -9.401], [-5.033, 2.647, -9.402], [-6.28, -1.763, -9.407], [-2.514, -0.904, -9.406], [-3.773, 1.798, -9.404], [-5.025, -0.906, -9.406], [-3.769, -1.761, -9.405], [-3.764, -5.321, -9.406], [-1.253, -2.673, -8.178], [-2.51, -7.118, -8.178], [-3.772, 0.887, -8.176], [-5.028, -3.559, -8.177], [-6.287, -2.674, -8.177], [-2.511, -3.556, -8.176], [-5.031, 0.005, -8.178], [-2.514, 0.005, -8.178], [-3.769, -2.674, -8.178], [-1.252, 0.885, -8.18], [-2.51, -4.452, -6.919], [-5.032, 2.67, -6.919], [-5.03, -4.455, -6.918], [-5.029, -0.89, -6.917], [-2.515, -0.889, -6.919], [-3.774, 1.78, -6.918], [-6.287, -1.782, -6.916], [-3.771, -1.783, -6.916], [-1.256, -1.78, -6.917], [-3.769, -5.343, -6.918], [-3.775, -2.672, -5.66], [-5.031, -3.564, -5.664], [-6.289, -2.674, -5.661], [-5.034, -0.0, -5.66], [-2.515, -3.56, -5.663], [-3.774, 0.888, -5.663], [-2.514, 0.001, -5.662], [0.004, -0.002, -5.662], [-1.256, -2.67, -5.66], [-1.254, 0.888, -5.661], [-5.034, -0.891, -4.403], [-5.033, -4.45, -4.404], [-2.516, -0.888, -4.404], [-5.032, 2.671, -4.404], [-3.773, -1.781, -4.405], [-2.514, -4.449, -4.404], [-3.774, 1.779, -4.405], [-3.772, -5.341, -4.404], [-1.257, -1.779, -4.403], [-6.292, -1.783, -4.404], [-2.518, 0.0, -3.147], [-3.777, -2.67, -3.147], [-5.036, -3.561, -3.147], [-3.777, 0.89, -3.147], [0.0, 0.0, -3.147], [-1.259, -2.67, -3.147], [-2.518, -3.561, -3.147], [-1.259, 0.89, -3.147], [-5.036, 0.0, -3.147], [-6.294, -2.67, -3.147], [-3.777, -5.341, -1.888], [-2.518, -0.89, -1.888], [-3.777, -1.78, -1.888], [-5.036, -4.451, -1.888], [-6.294, -1.78, -1.888], [-5.036, 2.67, -1.888], [-1.259, -1.78, -1.888], [-2.518, -4.451, -1.888], [-3.777, 1.78, -1.888], [-5.036, -0.89, -1.888], [-2.518, -3.561, -0.629], [-1.259, 0.89, -0.629], [-2.518, 0.0, -0.629], [-3.777, -2.67, -0.629], [-5.036, 0.0, -0.629], [-6.294, -2.67, -0.629], [0.0, 0.0, -0.629], [-1.259, -2.67, -0.629], [-5.036, -3.561, -0.629], [-3.777, 0.89, -0.629], [-1.259, -1.78, 0.629], [-2.518, -4.451, 0.629], [-3.777, -5.341, 0.629], [-2.518, -0.89, 0.629], [-3.777, 1.78, 0.629], [-5.036, -0.89, 0.629], [-6.294, -1.78, 0.629], [-5.036, 2.67, 0.629], [-3.777, -1.78, 0.629], [-5.036, -4.451, 0.629], [0.0, 0.0, 1.888], [-1.259, -2.67, 1.888], [-2.518, -3.561, 1.888], [-1.259, 0.89, 1.888], [-5.036, -3.561, 1.888], [-3.777, 0.89, 1.888], [-5.036, 0.0, 1.888], [-6.294, -2.67, 1.888], [-2.518, 0.0, 1.888], [-3.777, -2.67, 1.888], [-6.294, -1.78, 3.147], [-5.036, 2.67, 3.147], [-1.259, -1.78, 3.147], [-2.518, -4.451, 3.147], [-3.777, -1.78, 3.147], [-5.036, -4.451, 3.147], [-3.777, 1.78, 3.147], [-5.036, -0.89, 3.147], [-3.777, -5.341, 3.147], [-2.518, -0.89, 3.147], [-2.521, -0.002, 4.404], [-2.521, -7.122, 4.405], [-5.04, -0.003, 4.408], [-3.782, 0.888, 4.403], [-2.521, -3.56, 4.405], [-5.041, -3.563, 4.407], [-1.262, -2.669, 4.405], [-1.262, 0.89, 4.405], [-6.298, -2.67, 4.405], [-3.782, -2.672, 4.402], [-5.041, 2.669, 5.663], [-3.783, 1.777, 5.663], [-1.265, -1.782, 5.665], [-2.524, -0.89, 5.664], [-3.783, -1.783, 5.662], [-3.782, -5.344, 5.665], [-2.524, -4.453, 5.663], [-5.041, -0.892, 5.666], [-6.3, -1.782, 5.665], [-5.042, -4.455, 5.664], [-0.007, -0.003, 6.923], [-3.783, 0.891, 6.922], [-6.302, -2.672, 6.922], [-3.788, -2.669, 6.923], [-3.783, -6.232, 6.924], [-5.044, 0.001, 6.921], [-2.525, -0.001, 6.922], [-1.27, -2.671, 6.923], [-5.045, -3.566, 6.922], [-2.53, -3.561, 6.92], [-5.047, -0.894, 8.183], [-2.529, -0.891, 8.184], [-6.306, -1.778, 8.183], [-3.787, 1.784, 8.185], [-1.27, -1.775, 8.18], [-5.043, -4.458, 8.185], [-5.045, 2.668, 8.186], [-3.787, -1.776, 8.185], [-3.783, -5.339, 8.187], [-2.527, -4.452, 8.184], [-5.048, 0.023, 9.407], [-2.529, 0.019, 9.413], [-1.271, 0.869, 9.414], [-2.529, -7.1, 9.414], [-5.048, -3.543, 9.412], [-6.305, -2.691, 9.41], [-2.532, -3.537, 9.41], [-3.786, 0.873, 9.414], [-1.272, -2.688, 9.406], [-3.792, -2.69, 9.414], [-5.052, -0.567, 10.334], [-2.526, -0.564, 10.343], [-6.309, -2.1, 10.338], [-5.046, -4.134, 10.34], [-3.778, 1.468, 10.339], [-1.274, -2.105, 10.335], [-5.043, 2.995, 10.348], [-2.536, -4.129, 10.342], [-3.784, -5.658, 10.343], [-3.796, -2.102, 10.348], [-4.406, 0.447, 12.696], [-3.151, -1.925, 12.693], [-1.894, -4.304, 12.695], [-5.668, -3.115, 12.697], [-4.406, -5.486, 12.692], [-0.626, -0.742, 12.693], [-1.258, -2.522, 14.313], [-2.52, -6.086, 14.322], [-5.037, -1.333, 14.317], [-3.784, -3.703, 14.319], [-2.514, -0.145, 14.317], [-3.772, 2.222, 14.324], [-4.405, -5.489, 16.177], [-0.629, -0.741, 16.176], [-4.408, 0.447, 16.179], [-3.151, -1.927, 16.158], [-1.888, -4.301, 16.148], [-5.661, -3.114, 16.172], [-2.522, -0.162, 17.928], [-1.293, -2.525, 17.936], [-5.055, -1.334, 17.939], [-3.746, -3.709, 17.94], [-2.494, -6.068, 17.937], [-3.77, 2.233, 17.929], [-4.406, -5.488, 19.713], [-0.629, -0.74, 19.711], [-4.406, 0.446, 19.709], [-3.146, -1.928, 19.74], [-1.887, -4.301, 19.759], [-5.664, -3.114, 19.731], [-2.515, -0.133, 21.519], [-1.224, -2.511, 21.524], [-5.012, -1.335, 21.528], [-3.799, -3.705, 21.528], [-2.543, -6.094, 21.523], [-3.786, 2.215, 21.518], [-4.407, -5.486, 23.299], [-0.629, -0.74, 23.297], [-4.404, 0.446, 23.303], [-3.143, -1.928, 23.286], [-1.888, -4.302, 23.269], [-5.667, -3.113, 23.287]]}}], "notes_on_the_results": {"notes": ["at hole barriers under 0.59 eV the Fermi level is inside r²SCAN's own valence band, whose holes may hold the barrier up", "the search could add or remove atoms at the chemical potentials given, as if from a reservoir, and the interface energy includes what that gained; had the two crystals been their only source, with pure elements left over, the same cells would give 1.46 J/m², or less if those elements reacted in turn"]}, "run_times": ["structure search with the learned potential PET-MAD, 2 runs (234 to 236 atoms): 1,524 to 1,657 s each on 16 vCPUs (AMD EPYC).", "r²SCAN relaxation in our DFT code (234 atoms): 312 s on 16 vCPUs (Intel Xeon).", "r²SCAN single point in our DFT code (234 atoms): 2,532 s on 16 vCPUs (Intel Xeon)."]}